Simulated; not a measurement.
{"film": "amorphous In–Ga oxide (In:Ga = 1:1)", "defect": "an oxygen vacancy", "method": "Plane-wave PAW DFT in VASP 6.6.1, with the potentials In_d, Ga_d_GW, Zn, O and H, at 450 eV, in a periodic amorphous cell of about 72 metal atoms, made self-consistent at the one k-point (¼, ¼, ¼). Each run begins with a rough one in PBEsol, which in a charged cell gives a BRMIX warning, as it starts from neutral atoms. Every run is a single point at a structure that r²SCAN relaxed in our DFT code, in a cell that a learned potential had quenched. A defect's structure is a minimum from a search about one site. It needn't be the lowest there, nor its charge the stable one. The cell has one defect for about 100 O, and a uniform background cancels any charge. Its O are matched to the perfect film's by the least movement, which also names any vacant site, and a distance from the defect is from the nearest of that site and its H. r²SCAN and LAK are meta-GGAs, and HSE06 is a screened hybrid. A shift is a core electron's binding energy, as XPS sees it, less its element's mean in the perfect cell. An initial-state shift has no hole, and is that of the depth of r²SCAN's 1s level, for the metals too. A shift with the hole comes from the cost in total energy of taking an electron from one atom's O 1s, In 3d, Ga 2p or Zn 2p shell and out of the cell, while the valence electrons relax, without spin, and the atoms and the other core electrons are held. That cost less the 1s level's depth is set against its mean over eight O, or two atoms of that metal, drawn at random from the perfect cell, and the difference is added to the initial-state shift. A defect's cell is aligned with the perfect one on the levels of the half of the atoms that lie furthest from the defect. The atoms described are any hydroxyl's O, the nearest metal to any H on metal and, where electrons are trapped, the nearby metal or pair of metals whose spheres gain most s electrons in r²SCAN. Beside an H, those must also match the metals that hold the electrons in our DFT code. If that leaves no O or no metal, the most changed one is added, which is that within 4 Å whose 1s level the defect moves most, up or down. In, Ga and Zn count as bonded to O within 2.65, 2.35 and 2.5 Å, and to H within 2.45, 2.2 and 2.25, and H to O within 1.3. Sites with no such form, which can be most of them, give no value. Two sites that lead to one form count once, and a quantity is over those that have it in all its methods.", "film's_making": "The film is modelled by 8 cubic, periodic and stoichiometric cells of 180 atoms, with no surface and no hydrogen of their own. A learned potential cooled each from a melt, at 10 K/ps from 1,900 to 700 K, at no pressure. r²SCAN relaxed the cells to zero pressure, though a cube keeps a shear stress of about 1 GPa, and aged them: it put a vacancy (neutral, and +2) or a proton at each O, or a hydride beside each metal atom, relaxed, undid that and relaxed again, and kept any form that was over 0.04 eV lower with no O–O or metal–metal bond. A wider search can still find lower ones. A sputtered or ALD film isn't made so, and its structure may differ.", "known_errors": "An initial-state shift can have the wrong sign beside a defect: in our first 450 or so defects, r²SCAN's hole added 0.4 to 1.0 eV at a hydroxyl, and took 0.3 to 1.0 eV from a metal with trapped electrons, 0.2 ± 0.1 from a hydride's metal and 0.1 ± 0.2 from an O beside a vacancy. Beside a charged defect that was alone, with no free carriers, the shifts would be roughly 0.2 eV higher for each positive charge and lower for each negative one, which can be 100% of them, and that isn't added. The few drawn atoms leave the zero of the shifts with a hole unsure by about 0.04 eV, or 8% of a shift of 0.5 eV. In five defects' cells, a cutoff of 600 eV or four k-points moved r²SCAN's shifts by at most 0.01 eV, or 2% of their mean size. Between gases, such shifts were within about 5% of those of PySCF with all electrons, though each metal had only two or three gases. No larger cell was tried, and no second code has repeated a film.", "lab_check": "Against hydroxyls' measured O 1s shifts in eight crystalline hydroxides and oxyhydroxides, r²SCAN's were 14% (0.16 eV) off on average, mostly too small, which passes our bar of 25%. LAK's and HSE06's were 12% off. In amorphous InGaZnO₄, ZnGa₂O₄ and ZnAl₂O₄, seven separations of O 1s from a metal's line, less the same in that metal's own oxide, were 92% (0.23 eV) off in r²SCAN, which misses that bar, though the sources themselves scatter by 0.1 to 0.3 eV. The shifts of metal–metal bonds in GaSe and InSe had the right sign and were 33% too small, but are too few for a test. No shift at a vacancy or a hydride was checked.", "summary_of": "XPS shifts", "density_g/cm³": 6.02, "cells": 8, "the Ga 2p shift of a metal with a share of the trapped electrons at charge 0, with the hole, in eV": {"values": 30, "how_many_of_those_are_of_a_form_that": {"is shallow in r²SCAN, and may ionise in a larger cell": 1, "leaves a lasting rearrangement of the film": 4, "relaxes to another structure in HSE06": 1}, "mean": {"r²SCAN": -0.45, "LAK": -0.49, "HSE06": -0.49}, "standard_deviation": {"r²SCAN": 0.23, "LAK": 0.24, "HSE06": 0.25}, "most": {"r²SCAN": -0.09, "LAK": -0.1, "HSE06": -0.11}, "mean_by_the_atom's_neighbours,_or_for_a_hydroxyl's_H_by_its_O's": {"3 O (24 values)": {"r²SCAN": -0.44, "LAK": -0.48, "HSE06": -0.47}, "4 O (6 values)": {"r²SCAN": -0.51, "LAK": -0.56, "HSE06": -0.55}}}, "the Ga 2p shift of the most changed metal within 4 Å at charge +2, with the hole, in eV": {"values": 11, "how_many_of_those_are_of_a_form_that": {"leaves a lasting rearrangement of the film": 4, "lies over another that a wider search found at its site": 5}, "mean": {"r²SCAN": 0.11, "LAK": 0.11, "HSE06": 0.12}, "standard_deviation": {"r²SCAN": 0.47, "LAK": 0.47, "HSE06": 0.5}, "least": {"r²SCAN": -0.69, "LAK": -0.7, "HSE06": -0.71}, "most": {"r²SCAN": 0.76, "LAK": 0.71, "HSE06": 0.81}, "mean_by_the_atom's_neighbours,_or_for_a_hydroxyl's_H_by_its_O's": {"4 O (5 values)": {"r²SCAN": 0.43, "LAK": 0.41, "HSE06": 0.47}, "5 O (6 values)": {"r²SCAN": -0.17, "LAK": -0.14, "HSE06": -0.17}}}, "the In 3d shift of a metal with a share of the trapped electrons at charge 0, with the hole, in eV": {"values": 30, "how_many_of_those_are_of_a_form_that": {"is shallow in r²SCAN, and may ionise in a larger cell": 1, "leaves a lasting rearrangement of the film": 4, "relaxes to another structure in HSE06": 1}, "mean": {"r²SCAN": -0.31, "LAK": -0.32, "HSE06": -0.36}, "standard_deviation": {"r²SCAN": 0.26, "LAK": 0.26, "HSE06": 0.29}, "least": {"r²SCAN": -0.82, "LAK": -0.87, "HSE06": -0.96}, "most": {"r²SCAN": 0.19, "LAK": 0.18, "HSE06": 0.18}, "mean_by_the_atom's_neighbours,_or_for_a_hydroxyl's_H_by_its_O's": {"3 O (4 values)": {"HSE06": -0.19}, "4 O (20 values)": {"r²SCAN": -0.3, "LAK": -0.31, "HSE06": -0.34}, "5 O (6 values)": {"r²SCAN": -0.45, "LAK": -0.45, "HSE06": -0.53}}}, "the In 3d shift of the most changed metal within 4 Å at charge +2, with the hole, in eV": {"values": 27, "how_many_of_those_are_of_a_form_that": {"leaves a lasting rearrangement of the film": 8, "lies over another that a wider search found at its site": 7, "relaxes to another structure in HSE06": 1}, "mean": {"r²SCAN": 0.29, "LAK": 0.29, "HSE06": 0.33}, "standard_deviation": {"r²SCAN": 0.36, "LAK": 0.37, "HSE06": 0.39}, "least": {"r²SCAN": -0.64, "LAK": -0.66, "HSE06": -0.68}, "most": {"HSE06": 0.96}, "mean_by_the_atom's_neighbours,_or_for_a_hydroxyl's_H_by_its_O's": {"4 O (4 values)": {"r²SCAN": 0.59, "LAK": 0.57, "HSE06": 0.66}, "5 O (16 values)": {"r²SCAN": 0.37, "LAK": 0.37, "HSE06": 0.41}, "6 O (7 values)": {"r²SCAN": -0.06, "LAK": -0.05, "HSE06": -0.06}}}, "the O 1s shift of the most changed O within 4 Å at charge +2, with the hole, in eV": {"values": 38, "how_many_of_those_are_of_a_form_that": {"leaves a lasting rearrangement of the film": 12, "lies over another that a wider search found at its site": 12, "relaxes to another structure in HSE06": 1}, "mean": {"r²SCAN": 0.33, "LAK": 0.34, "HSE06": 0.34}, "standard_deviation": {"r²SCAN": 0.49, "LAK": 0.5, "HSE06": 0.51}, "least": {"r²SCAN": -0.83, "LAK": -0.83, "HSE06": -0.86}, "most": {"r²SCAN": 1.23, "LAK": 1.26, "HSE06": 1.28}, "mean_by_the_atom's_neighbours,_or_for_a_hydroxyl's_H_by_its_O's": {"In2Ga (10 values)": {"r²SCAN": 0.2, "LAK": 0.22, "HSE06": 0.22}, "In2Ga2 (3 values)": {"r²SCAN": 0.95, "LAK": 0.95, "HSE06": 0.98}, "In3 (3 values)": {"r²SCAN": -0.15, "LAK": -0.14, "HSE06": -0.13}, "In3Ga (9 values)": {"r²SCAN": 0.39, "LAK": 0.4, "HSE06": 0.41}, "In4 (3 values)": {"r²SCAN": 0.18, "LAK": 0.18, "HSE06": 0.2}, "InGa2 (9 values)": {"r²SCAN": 0.32, "LAK": 0.33, "HSE06": 0.32}}}, "the O 1s shift of the most changed O within 4 Å at charge 0, with the hole, in eV": {"values": 32, "how_many_of_those_are_of_a_form_that": {"is shallow in r²SCAN, and may ionise in a larger cell": 1, "leaves a lasting rearrangement of the film": 4, "relaxes to another structure in HSE06": 1}, "mean": {"r²SCAN": -0.05, "LAK": -0.07, "HSE06": -0.07}, "standard_deviation": {"r²SCAN": 0.5, "LAK": 0.51, "HSE06": 0.52}, "most": {"r²SCAN": 1.2, "LAK": 1.2, "HSE06": 1.23}, "mean_by_the_atom's_neighbours,_or_for_a_hydroxyl's_H_by_its_O's": {"Ga3 (5 values)": {"r²SCAN": 0.86, "LAK": 0.85, "HSE06": 0.86}, "In2Ga (11 values)": {"r²SCAN": -0.3, "LAK": -0.31, "HSE06": -0.32}, "In2Ga2 (3 values)": {"r²SCAN": 0.11, "LAK": 0.07, "HSE06": 0.09}, "In3 (3 values)": {"r²SCAN": -0.51, "LAK": -0.53, "HSE06": -0.53}, "In3Ga (3 values)": {"r²SCAN": -0.04, "LAK": -0.07, "HSE06": -0.06}, "InGa2 (5 values)": {"r²SCAN": -0.18, "LAK": -0.2, "HSE06": -0.2}}}, "the change from the perfect film in the mean initial-state shift of the O within 4 Å of the defect at charge +2, in eV": {"values": 38, "how_many_of_those_are_of_a_form_that": {"leaves a lasting rearrangement of the film": 12, "lies over another that a wider search found at its site": 12, "relaxes to another structure in HSE06": 1}, "standard_deviation": {"r²SCAN": 0.15}, "least": {"r²SCAN": -0.1}}, "the change from the perfect film in the mean initial-state shift of the O within 4 Å of the defect at charge 0, in eV": {"values": 32, "how_many_of_those_are_of_a_form_that": {"is shallow in r²SCAN, and may ionise in a larger cell": 1, "leaves a lasting rearrangement of the film": 4, "relaxes to another structure in HSE06": 1}, "mean": {"r²SCAN": 0.01}, "standard_deviation": {"r²SCAN": 0.07}, "least": {"r²SCAN": -0.12}}, "the change from the perfect film in the number of the cell's O with an initial-state shift of over +0.8 eV at charge +2": {"values": 38, "how_many_of_those_are_of_a_form_that": {"leaves a lasting rearrangement of the film": 12, "lies over another that a wider search found at its site": 12, "relaxes to another structure in HSE06": 1}, "mean": {"r²SCAN": 1.08}, "standard_deviation": {"r²SCAN": 1.24}, "least": {"r²SCAN": -1.0}, "most": {"r²SCAN": 4.0}}, "the change from the perfect film in the number of the cell's O with an initial-state shift of over +0.8 eV at charge 0": {"values": 32, "how_many_of_those_are_of_a_form_that": {"is shallow in r²SCAN, and may ionise in a larger cell": 1, "leaves a lasting rearrangement of the film": 4, "relaxes to another structure in HSE06": 1}, "mean": {"r²SCAN": -0.09}, "standard_deviation": {"r²SCAN": 0.73}, "least": {"r²SCAN": -1.0}, "most": {"r²SCAN": 1.0}}}